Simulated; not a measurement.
{"fragment": "CH3O", "formula": "CH3O", "covered_by": "(CH3)3CN*, 5 in the cell, or 2.9 a nm²", "face": "Mo(110)", "about": "Part of a network of reactions for the thermal atomic layer deposition of Mo on itself. The slab was cut from the crystal at rev-vdW-DF2's lattice (a = 3.149 Å), and is 6.7 Å thick, with its lowest 50% of atoms held. In rev-vdW-DF2's tests of this slab with Cl, CO and an adatom, a finer k-mesh than the energies' moved an energy of adsorption by up to 0.03 eV (1.5%), a wider cell (where the site was the same) by 0.02 eV (0.8%), and more held layers by 0.02 eV (0.9%), where the percentages are of those energies' mean size. ", "method": "Plane-wave PAW DFT in our DFT code. rev-vdW-DF2 made the structures and vibrations, from starts that learned potentials proposed, and r²SCAN+rVV10, optB88-vdW and RPBE are single points on those structures. optB88-vdW is close kin to rev-vdW-DF2, so their agreement shows little. RPBE has no dispersion, so it binds large fragments too weakly, to the slab and to each other. A star marks what is adsorbed. Energies are electronic, with no zero-point energy unless they say so. PET-MAD ran with D3 dispersion. The slab is Mo100, with its lowest 50 atoms held, in a cell of 1.75 nm² by 25 Å, with a dipole correction. Its k-mesh is 2×2 shifted for structures and 3×3 for energies, which are extrapolated from a Gaussian smearing of 0.2 eV. Each energy had a search for lower electronic states. rev-vdW-DF2's also tested for a magnet, and the other methods have spin only where it found one. In a bond or a structure the slab's atoms are marked (s) and the layer's (l), and z is from the slab's highest atom under the layer alone. Atoms count as bonded within 1.22 times the sum of their covalent radii plus 0.1 Å, and hollows of different stacking aren't told apart. Wavenumbers are with the slab held still, so by the reduced mass the stretch of a bond to one of its atoms is too low, by up to about half where that atom is much the lighter. The layer is held still too, so the stretch of a heavy atom's bond to one of its light atoms can be several times too low. The layer's copies are spectators, and whatever the equation names is added to them. Every structure has that same count, which stay whole on the slab but are arranged anew, and its energy is taken against the layer alone, as its own search arranged it, which needn't be the lowest way. What is added can squeeze the spectators into the rest of a small cell, which can cost more than on a wide face at this coverage. Only a metal atom that is added, bare or in a complex, may bond to spectators, and not if one of its ligands is their like. Any other bond to one counts as another species, and so as another step. Whether such a layer would form, or last at a process's temperature, isn't tested here.", "the_layer_alone_in_rev-vdW-DF2": {"copies_by_their_bonds": {"N to 3 Mo": 5}}, "known_errors": ["Against 9 binding energies of H, O and small molecules on Ru, Rh and Ir, derived from measurements, the mean absolute error was 0.33 eV (29% of the mean size) in rev-vdW-DF2, 0.49 (43%) in r²SCAN+rVV10, 0.33 (29%) in optB88-vdW and 0.29 (25%) in RPBE. In rev-vdW-DF2, all of them were too strong. RPBE's error is mostly that of NH₃ and two alkanes, which it binds too weakly or not at all. In rev-vdW-DF2, 7 differences between them of over 0.2 eV (0.61 on average) were 25% off, and 100% had the right sign. So rev-vdW-DF2 missed our pass mark (0.2 eV and 25%, with differences under 50% off and 85% right in sign). Trends between faces are barely tested. No measured case had a halogen, a precursor or a large ligand, or was on Mo or a compound.", "That check is of clean faces. Among spectators only two values were checked, water's binding among O on Ru and CO's barrier to burning among O on Rh (with 0.44 of a layer, against the measured 0.5), and the mean absolute error was 0.18 eV (20% of the mean size) in rev-vdW-DF2, 0.33 (37%) in r²SCAN+rVV10, 0.18 (21%) in optB88-vdW and 0.27 (30%) in RPBE. These are too few for a pass.", "A lower arrangement may exist. A fragment that is no step's reactant has seldom had such a start.", "Of 161 random states and tops on covered faces, a search twice as long from another seed found one lower by over 0.1 eV for 29 (18%), by 1.12 eV at most, and only a higher one for 25. It found one for 1 of the 2 that had none.", "In 14 random cases with no spin in the narrower cells, VASP's r²SCAN+rVV10 gave the saddles' heights over their two ends within 0.008 eV of this program's on average (1.0% of their mean size), and 0.04 eV at worst."], "search": "The learned potential PET-MAD relaxed 73 starts, and then 32 changes to the lowest. Some were set aside, as a spectator broke up (3 starts); it broke up (2 starts). Another learned potential relaxed the lowest again. DFT relaxed 4 of the proposed structures.", "reaction": "CH4(g) + H2O(g) → CH3O* + 1.5 H2(g)", "its_energy_eV": {"covered": {"rev-vdW-DF2": -0.21, "r²SCAN+rVV10": -0.27, "optB88-vdW": -0.32, "RPBE": 1.05, "range": "1.37 eV, 296% of their mean size (0.11 eV without RPBE)", "signs": "differ, but only by RPBE's"}, "clean": {"rev-vdW-DF2": -0.54, "r²SCAN+rVV10": -0.57, "optB88-vdW": -0.63, "RPBE": 0.31}}, "rise_from_the_clean_face_eV": {"rev-vdW-DF2": 0.33, "r²SCAN+rVV10": 0.3, "optB88-vdW": 0.32, "RPBE": 0.75, "range": "0.45 eV, 106% of their mean size (0.03 eV without RPBE)", "signs": "agree"}, "in_rev-vdW-DF2": {"bonded": "O to 3 Mo", "bonded_on_the_clean_face": "O to 3 Mo", "bonds_to_the_slab_Å": {"O5–Mo(s)": [2.13, 2.24, 2.29]}, "own_bonds_Å": {"C1–H2": 1.1, "C1–H3": 1.1, "C1–H4": 1.1, "C1–O5": 1.44}, "bader_charge_e": -0.64, "bader_charges_e": {"C1": 0.46, "H2": 0.01, "H3": 0.02, "H4": 0.03, "O5": -1.16}, "work_function_eV": {"the_layer_alone": 3.5, "with_it": 3.33}, "wavenumbers_cm-1": "107 145 185 265 286 347 974 1122 1123 1399 1424 1432 2922 2989 3023", "to_the_nearest_spectators_Å": ["H2–H(l) 2.16", "H4–H(l) 2.22", "H3–H(l) 2.32"], "structure_Å": "C1 0.00 0.00 2.79; H2 0.92 -0.35 3.28; H3 -0.13 1.08 2.98; H4 -0.87 -0.55 3.17; O5 0.11 -0.21 1.37; Mo(s) -0.13 -1.98 -0.06; Mo(s) -1.16 0.65 -0.10; Mo(s) 1.65 0.56 -0.07; H(l) 2.27 -2.01 3.03; H(l) -2.89 -1.39 2.80; H(l) 2.00 2.01 2.92"}, "notes": ["Some of the clean face's values are from a cell of another width."], "run_times": ["a search for a fragment's layers with the learned potential PET-MAD (226 atoms): 4,236 s on 16 vCPUs (AMD EPYC).", "anneals by molecular dynamics, and relaxations with a learned potential, and not DFT (170 atoms): 142 s on one shared H100.", "relaxations with a learned potential, and not DFT, 2 runs (170 to 175 atoms): 2 to 3 s each on one shared H100.", "rev-vdW-DF2 relaxation of a slab in our DFT code, 8 runs (170 to 175 atoms): 277 to 985 s each on 16 vCPUs (AMD EPYC, Intel Xeon).", "a run of our DFT code that needed more memory, 2 runs (170 to 175 atoms): 297 to 440 s each on 16 vCPUs (AMD EPYC, Intel Xeon).", "rev-vdW-DF2 single point on a slab in our DFT code, with a search for lower electronic states, 2 runs (170 to 175 atoms): 303 to 421 s each on 32 vCPUs (AMD EPYC, Intel Xeon).", "a search for a fragment's poses with the learned potential PET-MAD (105 atoms): 415 s on 16 vCPUs (Intel Xeon).", "a search for a fragment's poses among spectators with the learned potential PET-MAD (175 atoms): 1,759 s on 16 vCPUs (AMD EPYC).", "r²SCAN+rVV10 single point on a slab in our DFT code, with a search for lower electronic states, 2 runs (170 to 175 atoms): 345 to 356 s each on 16 vCPUs (AMD EPYC).", "optB88-vdW single point on a slab in our DFT code, with a search for lower electronic states, 2 runs (170 to 175 atoms): 108 to 154 s each on 16 vCPUs (AMD EPYC).", "RPBE single point on a slab in our DFT code, with a search for lower electronic states, 2 runs (170 to 175 atoms): 95 to 103 s each on 16 vCPUs (AMD EPYC).", "rev-vdW-DF2 single point on a slab in our DFT code, with a search for lower electronic states (170 atoms): 82 s on 16 vCPUs (AMD EPYC).", "rev-vdW-DF2 force constants of an adsorbate by finite differences in our DFT code (175 atoms): 1,735 s on 16 vCPUs (AMD EPYC)."]}